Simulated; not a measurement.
{"formula": "AuCr3O8", "space_group": "C2/m", "property": "magnetic ground state among collinear orders", "method": {"name": "r²SCAN+U (U = 1 eV on Cr)", "program": "dft", "known_error": "On oxides and halides with a U in our tests, it told rightly whether a magnet has a net moment or is an antiferromagnet in 158 of 184, missed measured ordered moments by 0.3 μB on average, and gave an order to 10 of 11 that really have none. Its competing phases and elements may have used any of our builds. Put on one zero, their energies agreed within 0.13 meV per atom in nine of ten, but about one magnetic run in fifty ended in another state."}, "notes": ["The moments are spins alone, and a site's is that within a sphere whose radius is about 0.4 of its atom's shortest bond.", "A label such as Cr1 counts that element's sites, in the structure's order.", "The values with spin–orbit coupling rest on a further run, with no atom moved and the spins started along c. All the others leave it out.", "In our tests on oxides, the gap in r²SCAN with a U missed measured ones by 0.5 eV on average, and was about as often too wide as too narrow.", "With spin–orbit coupling a gap in r²SCAN+U is usually too narrow, so it needn't be nearer the real one than the gap without."], "caution": "Some of these results are doubtful; see the notes after them.", "values": {"magnetic_order": "antiferromagnetic", "kind_of_order_is_decided_in_this_method": true, "net_moment_μB_per_formula_unit": 0.0, "site_moments_μB": {"Cr1": [2.3, -2.3], "Cr2": [0.05, -0.05], "O1": [0.03, -0.03]}, "with_spin_orbit": {"sizes_of_spin_moments_μB": {"Cr": {"from": 0.05, "to": 2.3}}}, "without_it_on_the_same_k_points": {"sizes_of_spin_moments_μB": {"Cr": {"from": 0.05, "to": 2.3}}}, "list_of_orders": [{"order": "the ground state's order (spins opposed in half of the Cr1–Cr1 pairs at 5.09 Å and none at 7.96 Å)", "energy_meV_per_magnetic_atom": -7.9}, {"order": "spins opposed in half of the Cr1–Cr1 pairs at 5.09 Å and all at 7.96 Å", "energy_meV_per_magnetic_atom": -7.9}, {"order": "parallel spins", "energy_meV_per_magnetic_atom": 0}, {"order": "spins opposed in none of the Cr1–Cr1 pairs at 5.09 Å and all at 7.96 Å", "energy_meV_per_magnetic_atom": 0.0}, {"order": "spins opposed in all of the Cr1–Cr1 pairs at 5.09 Å and all at 7.96 Å", "energy_meV_per_magnetic_atom": 7.2}]}, "structure": {"cell": {"a": 8.612, "b": 5.435, "c": 7.961, "beta": 99.88}, "sites": [["Au", "2a", 0, 0, 0], ["Cr", "2c", 0, 0, 0.5], ["Cr", "4i", 0.3262, 0, 0.3013], ["O", "4i", 0.2108, 0, 0.4432], ["O", "4i", 0.2243, 0, 0.1069], ["O", "8j", 0.0609, 0.2509, 0.6744]], "relaxed_in": "r²SCAN+U (U = 1 eV on Cr)", "starting_structure": "a calculated one from the Materials Project"}, "ground_state": {"method": "r²SCAN+U", "program": "dft", "energy_above_hull_meV_per_atom": 60}, "notes_on_the_results": {"notes": ["By their coarse meshes of k-points, the list's energies can be several meV off.", "Spins are opposed in half of the Cr1–Cr1 pairs at 5.09 Å and in all at 5.44 Å. The spins form alternating (110) layers, 4.6 Å apart.", "This is the lowest state found from seven collinear starts. The list's distances and energies, per magnetic atom, are from rougher runs with fewer k-points, on the structure relaxed from parallel spins. With the full k-points, and relaxed only where that promised a gain, this state lies 7.9 meV per magnetic atom below parallel spins. Relaxing this order promised next to no gain, so its structure is the one to which the parallel start relaxed. The list leaves out further states, from +7.3 up. The atoms that count as magnetic here are 1/3 of the Cr."]}}